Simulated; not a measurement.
{"formula": "WRh9Ga2", "space_group": "P4/mmm", "property": "Bader charges", "method": {"name": "r²SCAN, with Bader's analysis of the density", "program": "our DFT code", "known_error": "In our tests on over 100 crystals, our DFT code's and VASP's mean charges of an element differed by 0.01 e in the median, and by about 0.3 e at most, in perchlorates, where our DFT code's match a calculation with all the electrons."}, "notes": ["Sites are numbered by element in the order of the structure's list, and are given only where an element's atoms differ by 0.05 e or more.", "A Bader charge is not an oxidation state: in a salt it's usually smaller, and in an alloy it also counts how the atoms share the space.", "Our own script averages the atoms' charges, and gives any maximum of the density on a bond between two like atoms of a non-metal or metalloid to those atoms.", "Electrons between the atoms, as in an electride, count as an atom's unless the density has a maximum there.", "The values leave out spin–orbit coupling."], "structure": {"cell": {"a": 3.821, "c": 11.434}, "sites": [["W", "1a", 0, 0, 0], ["Rh", "1c", 0.5, 0.5, 0], ["Rh", "2e", 0, 0.5, 0.5], ["Rh", "2h", 0.5, 0.5, 0.3312], ["Rh", "4i", 0, 0.5, 0.1635], ["Ga", "2g", 0, 0, 0.3386]], "relaxed_in": "r²SCAN", "starting_structure": "a calculated one, made by putting other elements into a structure from the Materials Project or the Crystallography Open Database and relaxing it with the learned potential PET-OMat"}, "values": {"mean_charges_e": {"W": 1.19, "Rh": -0.28, "Ga": 0.67}, "charges_of_unlike_sites_e": {"Rh1": -0.33, "Rh2": -0.26, "Rh3": -0.25, "Rh4": -0.3}, "mean_basin_volumes_Å3": {"W": 12.6, "Rh": 14.7, "Ga": 11.1}}, "ground_state": {"method": "r²SCAN", "program": "our DFT code", "energy_above_hull_meV_per_atom": 39, "magnetic_order": "none"}, "run_times": {"this_property": ["Our DFT code, r²SCAN single point with Bader charges (12 atoms, 486 k-points): 36 s on 4 vCPUs (AMD EPYC)."]}}